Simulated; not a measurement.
{"formula": "CaSn2Sb", "space_group": "P4/mmm", "property": "Mössbauer parameters", "of": {"nucleus": "119Sn"}, "method": {"name": "r²SCAN+rVV10", "program": "dft", "known_error": "In our tests its isomer shifts missed 27 measured ones by 0.12 mm/s on average, and its splittings were typically a quarter off, and too large for tin(II)."}, "notes": ["The parameters are for atoms at rest. Velocities are for the γ ray of 23.87 keV. The splitting has the sign of eQVzz, for the excited level's tabulated quadrupole moment Q of −132 mb (Stone, IAEA, INDC(NDS)-0833, 2021).", "The isomer shift is against CaSnO₃ or SnO₂, from the density at the nucleus by a straight line that is fitted to the measured shifts of 27 sites. How well it ranks similar crystals hasn't been tested.", "Spin–orbit coupling is left out, which can move the gradients at and beside Sn and Sb. In our tests it moved some heavy elements' by next to nothing, and Bi's in Bi₂Se₃ by over half.", "Where the asymmetry is near 1, the signs and Vzz's axis say little."], "values": {"sites": {"Sn": {"isomer_shift_mm_per_s": 2.7, "quadrupole_splitting_mm_per_s": 1.05, "Vzz_1e21_V_per_m2": -11.3, "asymmetry": 0.87, "Vzz_axis": "at right angles to c"}}}, "structure": {"cell": {"a": 4.576, "c": 5.1}, "sites": [["Ca", "1a", 0, 0, 0], ["Sn", "2e", 0, 0.5, 0.5], ["Sb", "1c", 0.5, 0.5, 0]], "relaxed_in": "r²SCAN+rVV10", "starting_structure": "a calculated one from the Alexandria database"}, "ground_state": {"method": "r²SCAN+rVV10", "program": "dft", "energy_above_hull_meV_per_atom": 123, "magnetic_order": "none"}, "notes_on_the_results": {"notes": ["By Löwdin's projections, Sn's valence shell holds 1.62 s and 2.49 p electrons, of which the p orbital along the axis of Vzz holds 0.91 electrons, and the two across it 0.79 each on average. These counts move charge from anions to cations, so they compare only between sites with like neighbours, and to about 0.03 electron. In our tests an imbalance of under 0.2 electron followed the gradient poorly. In a few test crystals an s electron was worth about +3.6 mm/s of shift, and a p electron −0.4."]}, "run_times": {"this_property": ["r²SCAN+rVV10 single point with electric field gradients, 2 runs (4 atoms): 9 s (3,564 k-points) and 15 s (9,248 k-points) on 16 vCPUs (AMD EPYC).", "r²SCAN+rVV10 single point (4 atoms, 2,016 k-points): 18 s on 4 vCPUs (AMD EPYC).", "Together these used 7.6 vCPU-minutes."]}}